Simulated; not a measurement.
{"formula": "Zr4NiCuP2", "space_group": "Pm", "property": "magnetic ground state among collinear orders", "method": {"name": "r²SCAN", "program": "dft", "known_error": "On metals of V to Ni other than oxides and halides in our tests, it told rightly whether a magnet has a net moment or is an antiferromagnet in 82 of 96, made strong magnets' net moments 14% too large on average, and gave moments to 13 of 22 that have no magnetic order. Its competing phases and elements may have used any of our builds. Put on one zero, their energies agreed within 0.13 meV per atom in nine of ten, but about one magnetic run in fifty ended in another state."}, "notes": ["The moments are spins alone, and a site's is that within a sphere whose radius is about 0.4 of its atom's shortest bond.", "A label such as Zr2 counts that element's sites, in the structure's order.", "The polarisation is averaged over about 0.1 eV.", "Moments that are too large can reverse the polarisation's sign, as they do in iron.", "In our tests r²SCAN made most magnetic metals' net moments too large, a few by over half. A weak moment can be several times too large, and even a large one may not be real."], "caution": "Some of these results are doubtful; see the notes after them.", "structure": {"cell": {"a": 5.264, "b": 3.638, "c": 7.52, "beta": 110.16}, "sites": [["Zr", "1a", 0, 0, 0], ["Zr", "1a", 0.4927, 0, 0.4923], ["Zr", "1b", 0.0562, 0.5, 0.635], ["Zr", "1b", 0.5615, 0.5, 0.1458], ["Ni", "1a", 0.9245, 0, 0.3566], ["Cu", "1b", 0.6368, 0.5, 0.7821], ["P", "1a", 0.4168, 0, 0.858], ["P", "1b", 0.1348, 0.5, 0.2803]], "relaxed_in": "r²SCAN", "starting_structure": "a calculated one from the Open Quantum Materials Database"}, "values": {"magnetic_order": "ferromagnetic", "kind_of_order_is_decided_in_this_method": false, "net_moment_μB_per_formula_unit": 0.54, "magnetisation_T": 0.047, "site_moments_μB": {"Zr2": 0.08, "Zr3": 0.06, "Ni": 0.13}, "spin_polarisation_at_fermi_level_percent": 5, "list_of_orders": [{"order": "parallel spins", "energy_meV_per_magnetic_atom": 0}, {"order": "no moments", "energy_meV_per_magnetic_atom": 3.7}]}, "ground_state": {"method": "r²SCAN", "program": "dft", "energy_above_hull_meV_per_atom": 4}, "notes_on_the_results": {"notes": ["By their coarse meshes of k-points, the list's energies can be several meV off.", "The magnetic order is undecided, since the lowest states are too close to rank with confidence. One of them has no moments, and the values are for another. DFT often gives a metal weak moments that the real one lacks, so this one's may not be real.", "No state is clearly lower than this one, of those found from seven collinear starts. The list's distances and energies, per magnetic atom, are from rougher runs with fewer k-points, on the structure relaxed from parallel spins. With the full k-points, and relaxed only where that promised a gain, the best other state lies 4.0 meV per magnetic atom higher. One rougher run, whose opposed spins are slight within the atomic spheres, ended 0.8 meV per magnetic atom above parallel spins, and isn't counted among the other states. The atoms that count as magnetic here are 1/4 of the Zr and all of the Ni."]}}